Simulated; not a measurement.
{"formula": "KPr2TaO6", "space_group": "C2/m", "property": "orbital make-up of the electronic states", "method": {"name": "r²SCAN, with Löwdin's projections of the states", "program": "our DFT code", "known_error": "In our tests on 61 crystals, our DFT code and VASP agreed within 0.05 eV on a centre and 1 point on a share nine times in ten, but another choice of orbitals often changes a share by 10 to 60% of itself, and typically moves a centre by 0.1 eV, or by 0.3 for an early metal's d and 0.7 for a metal's p."}, "notes": ["Our DFT code projects the states on free atoms' orbitals, made orthogonal by Löwdin's method, and our own script averages over energy, so counts and shares are approximate.", "A shell's centre is the mean energy of the middle 80% of its filled states, over all its element's atoms, and its marks are the means around their 10% and 90% points. Its count includes its share of the bonds, so a formally empty shell has one too.", "What a shell has below the lowest energy that is counted, as in the 2s bands of N, O and F, is left out, so its count can be short.", "Energies are from the valence-band top, and states are counted down to −12 eV, or −17 for K 3p. A shell may have gaps between its marks, so its centre is a mean and needn't be a level. Weight in a distant band can pull a mark far out, and the centre too.", "The shares of the highest filled and the lowest empty state are means over any states that are degenerate with them. Those within 0.3 eV can differ, since a flatter band nearby can outweigh that state.", "The rest of the states lies in shells that aren't named, such as most elements' outer s, or in no orbital, as between the atoms. Most metals' empty p shells aren't projected on, so their neighbours' counts and shares take in part of that weight.", "The d shell of Pr is wide enough to take in part of the neighbours' states, so its weight in the filled states can be too high.", "These states are calculated without spin–orbit coupling, which would split Ta 5d.", "The remaining notes are on the crystal's structure and ground state.", "Pr is calculated as trivalent, with its 4f electrons held in the core, so their moment and levels are left out. Its PAW file is pslibrary's, regenerated with an added f projector that was set by agreement with VASP.", "Pr's filled 4f level can really lie above the anions' bands, and narrow the gap greatly.", "The gap in r²SCAN is usually too narrow, unless a real 4f level lies inside it.", "The ground state's values with spin–orbit coupling are our DFT code's without it, plus the changes that VASP finds in r²SCAN, since our DFT code can't add it with our PAW files that hold 4f electrons in the core."], "values": {"filled_shells": {"K 3p": {"electrons_per_atom": 5.9, "centre_eV": -12.01, "lower_mark_eV": -12.3, "upper_mark_eV": -11.6}, "Pr 5d": {"electrons_per_atom": 1.2, "centre_eV": -2.25, "lower_mark_eV": -3.5, "upper_mark_eV": -0.8}, "Ta 5d": {"electrons_per_atom": 2.4, "centre_eV": -3.24, "lower_mark_eV": -3.6, "upper_mark_eV": -2.4}, "O 2p": {"electrons_per_atom": 4.9, "centre_eV": -1.78, "lower_mark_eV": -3.4, "upper_mark_eV": -0.4}}, "shares_within_0.3_eV_of_the_valence_band_top_percent": {"O 2p": 95, "Pr 5d": 2, "the rest": 3}, "shares_within_0.3_eV_of_the_conduction_band_bottom_percent": {"Pr 5d": 59, "O 2p": 18, "Ta 5d": 14, "the rest": 8}, "shares_of_the_highest_filled_state_percent": {"O 2p": 98, "the rest": 1}, "shares_of_the_lowest_empty_state_percent": {"Pr 5d": 65, "O 2p": 15, "Ta 5d": 13, "the rest": 8}}, "structure": {"cell": {"a": 12.69, "b": 5.763, "c": 8.805, "beta": 105.98}, "sites": [["K", "4i", 0.1147, 0, 0.4798], ["Pr", "4i", 0.1292, 0, 0.928], ["Pr", "4i", 0.4106, 0, 0.7939], ["Ta", "4i", 0.3411, 0, 0.2976], ["O", "4g", 0, 0.2509, 0], ["O", "4i", 0.3238, 0, 0.4982], ["O", "8j", 0.0489, 0.2689, 0.7057], ["O", "8j", 0.2367, 0.2313, 0.1695]], "relaxed_in": "r²SCAN", "starting_structure": "a guess, made by putting other elements into another crystal's structure, and relaxing or resizing it with learned potentials"}, "ground_state": {"method": "r²SCAN", "program": "our DFT code", "energy_above_hull_meV_per_atom": 0, "magnetic_order_without_4f_moments": "none"}, "notes_on_the_results": {"notes": ["The highest energy at which K 3p holds most of the states is −11.62 eV, and the next band begins 7.70 eV above that."]}, "run_times": {"this_property": ["Our DFT code, r²SCAN single point with density of states (20 atoms, 75 k-points, 847-point k-mesh for the density of states): 81 s on 16 vCPUs (Intel Xeon)."]}}